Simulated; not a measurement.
{"material": "Cu3Sn", "structure_type": "space group Pmmn", "space_group": "Pmmn (59)", "method": "Plane-wave PAW DFT, on a perfect, fully ordered crystal. r²SCAN, PBEsol and RPBE each relaxed it at 0 K within its space group, and searched its primitive cell for a lower electronic or magnetic state. Each keeps its own lattice. The main method is r²SCAN, whose lattice and moments any further method takes, with no such search. Spin–orbit coupling is left out unless it's named. The linearised Boltzmann equation was solved with harmonic phonons and their couplings from density-functional perturbation theory. It leaves out thermal expansion, anharmonicity, defects, and scattering by other electrons or by spins. A mean resistivity is that of the mean conductivity. A mean free path is the Fermi surface's ρλ over the resistivity, unless it's weighted by the current.", "lab_check": "This method missed its lab check. At room temperature the main method differed from the measured phonon-limited resistivities of 10 compounds by a factor of 1.6 on average (7 too low). Studies of one compound can differ by 70%. It differed from 16 less certain values, most of which include defects' resistance, by a factor of 1.9 on average (15 too low).", "conventional_cell_by_method": {"r²SCAN": {"a_A": 4.2833, "b_A": 5.4686, "c_A": 4.7876}, "PBEsol": {"a_A": 4.2585, "b_A": 5.4342, "c_A": 4.7771}, "RPBE": {"a_A": 4.3788, "b_A": 5.6007, "c_A": 4.9321}}, "primitive_cell_in_r²SCAN": {"vectors_A": [[4.2833, 0.0, 0.0], [0.0, 5.4686, 0.0], [0.0, 0.0, 4.7876]], "fractional_sites": [["Cu", 0.0, 0.0, 0.201], ["Cu", 0.5, 0.5, 0.799], ["Cu", 0.0, 0.2531, 0.6552], ["Cu", 0.0, 0.7469, 0.6552], ["Cu", 0.5, 0.7531, 0.3448], ["Cu", 0.5, 0.2469, 0.3448], ["Sn", 0.0, 0.5, 0.1577], ["Sn", 0.5, 0.0, 0.8423]]}, "by_method": {"r²SCAN": {"resistivity_uohm_cm": {"295 K": {"along a": 5.39, "along b": 6.17, "along c": 6.88, "mean": 6.09}, "373 K": {"along a": 6.89, "along b": 7.86, "along c": 8.78, "mean": 7.77}, "673 K": {"along a": 12.6, "along b": 14.4, "along c": 16.0, "mean": 14.2}}, "at_295_K": {"mean_free_path_nm": {"along a": 17.6, "along b": 15.3, "along c": 14.9}, "current_weighted_mean_free_path_nm": {"along a": 18.5, "along b": 16.0, "along c": 15.7}}, "on_the_0_K_Fermi_surface": {"electron_phonon_coupling": 0.283, "transport_coupling": {"along a": 0.282, "along b": 0.306, "along c": 0.322}, "log_mean_phonon_meV": 12.4, "squared_plasma_energy_eV2": {"along a": 59.5, "along b": 56.5, "along c": 53.4}}}, "PBEsol": {"resistivity_uohm_cm": {"295 K": {"along a": 5.22, "along b": 5.95, "along c": 6.61, "mean": 5.87}, "373 K": {"along a": 6.67, "along b": 7.58, "along c": 8.44, "mean": 7.49}, "673 K": {"along a": 12.2, "along b": 13.8, "along c": 15.4, "mean": 13.7}}, "at_295_K": {"mean_free_path_nm": {"along a": 18.0, "along b": 15.6, "along c": 15.3}, "current_weighted_mean_free_path_nm": {"along a": 18.8, "along b": 16.3, "along c": 16.1}}, "on_the_0_K_Fermi_surface": {"electron_phonon_coupling": 0.266, "transport_coupling": {"along a": 0.267, "along b": 0.288, "along c": 0.302}, "log_mean_phonon_meV": 12.5, "squared_plasma_energy_eV2": {"along a": 58.1, "along b": 55.1, "along c": 52.0}}}, "RPBE": {"resistivity_uohm_cm": {"295 K": {"along a": 6.54, "along b": 7.55, "along c": 8.15, "mean": 7.35}, "373 K": {"along a": 8.35, "along b": 9.62, "along c": 10.4, "mean": 9.38}, "673 K": {"along a": 15.2, "along b": 17.5, "along c": 19.0, "mean": 17.1}}, "at_295_K": {"mean_free_path_nm": {"along a": 15.3, "along b": 13.6, "along c": 13.4}, "current_weighted_mean_free_path_nm": {"along a": 16.0, "along b": 14.1, "along c": 14.1}}, "on_the_0_K_Fermi_surface": {"electron_phonon_coupling": 0.299, "transport_coupling": {"along a": 0.297, "along b": 0.312, "along c": 0.326}, "log_mean_phonon_meV": 11.0, "squared_plasma_energy_eV2": {"along a": 52.4, "along b": 47.6, "along c": 46.4}}}, "r²SCAN with spin–orbit coupling": {"resistivity_uohm_cm": {"295 K": {"along a": 5.48, "along b": 6.34, "along c": 7.05, "mean": 6.22}, "373 K": {"along a": 7.0, "along b": 8.1, "along c": 9.01, "mean": 7.95}, "673 K": {"along a": 12.8, "along b": 14.8, "along c": 16.4, "mean": 14.5}}, "at_295_K": {"mean_free_path_nm": {"along a": 17.4, "along b": 15.0, "along c": 14.6}, "current_weighted_mean_free_path_nm": {"along a": 18.3, "along b": 15.7, "along c": 15.5}}, "on_the_0_K_Fermi_surface": {"electron_phonon_coupling": 0.285, "transport_coupling": {"along a": 0.284, "along b": 0.308, "along c": 0.323}, "log_mean_phonon_meV": 12.4, "squared_plasma_energy_eV2": {"along a": 58.9, "along b": 55.2, "along c": 52.3}}}}, "mean_resistivity_at_295_K": {"range_across_methods_as_percent_of_their_mean": 23.0, "over_copper's_in_the_same_functional": {"r²SCAN": 3.67, "PBEsol": 3.62, "RPBE": 3.94, "r²SCAN with spin–orbit coupling": 3.75}}, "convergence_in_r²SCAN_at_295_K": {"meshes": {"electrons": [15, 12, 12], "phonons": [3, 3, 3], "scattering": [16, 12, 12]}, "compared_with": "only a scattering mesh of half the divisions", "largest_change_of_the_resistivity_along_an_axis_percent": -1.0}, "run_times": ["r²SCAN relaxation of the crystal, with a search for lower electronic states, in the DFT code (8 atoms): 171 s on 32 vCPUs (Intel Xeon).", "PBEsol relaxation of the crystal, with a search for lower electronic states, in the DFT code (8 atoms): 73 s on 32 vCPUs (AMD EPYC).", "RPBE relaxation of the crystal, with a search for lower electronic states, in the DFT code (8 atoms): 107 s on 32 vCPUs (Intel Xeon).", "r²SCAN phonons and phonon-limited resistivity, in the DFT code, 2 runs (8 atoms): 119 to 135 s each on one H100.", "PBEsol phonons and phonon-limited resistivity, in the DFT code (8 atoms): 121 s on one H100.", "RPBE phonons and phonon-limited resistivity, in the DFT code, 2 runs (8 atoms): 1,160 to 2,402 s each on 32 vCPUs (AMD EPYC, Intel Xeon).", "r²SCAN with spin–orbit coupling phonons and phonon-limited resistivity, in the DFT code, 2 runs (8 atoms): 539 to 691 s each on one H100.", "PBEsol phonons and phonon-limited resistivity, in the DFT code (8 atoms): 3,237 s on 32 vCPUs (Intel Xeon).", "phonons and phonon-limited resistivity in the DFT code, with no result as it passed its time limit: 43,204 s on 32 vCPUs (Intel Xeon)."]}